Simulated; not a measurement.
{"material": "amorphous La₅₄Si₂₈Ta₁₈ oxide", "family": "amorphous high-κ oxides", "design": {"base": "La", "second": "Si", "second_percent": 28, "third": "Ta", "third_percent": 18, "fourth": null, "fourth_percent": 0, "nitrogen": 0}, "nominal_atomic_percent": {"La": 19.15, "O": 64.54, "Si": 9.93, "Ta": 6.38}, "method": "One cell of this glass, which learned potentials quenched from the melt and DFT then relaxed. One cell's values scatter about the glass's. Springs kept the hot anions from pairing. So fast a quench leaves more disorder than a real glass has, and the composition may really crystallise or unmix. VASP then calculated the cells in r²SCAN+rVV10 at one k-point, without spin. A cell counts as relaxed if no force is over 0.15 eV/Å. A learned potential proposes how the ions follow a strain or a field, and directions in which it slides are pinned. That can leave one cell's modulus a fifth too high. The moduli are Voigt's averages, an upper bound. Neighbours are counted within 1.32 times the cation's usual distance to its three nearest anions, and their means are over the cations. The mean bond length averages each kind of bond's median. The formation energy is from the elements' crystals and molecules, whose runs had their own cutoff and k-meshes, with no correction. The electrons' responses are plain r²SCAN's. The spectrum is of independent electrons on a finer mesh, with the empty bands raised by HSE06's shift. Tauc's line is fitted where α is 30,000 to 200,000 per cm, and no gap is given where it ends well below the cells' lowest transitions. The index is at 633 nm, from ε∞ in a finite field, with that spectrum's dispersion.", "check_against_measurements": {"summary": "Against measurements on dense films and bulk glasses of oxides and oxynitrides, this method's mean error, and its root-mean-square error in a change, were: density 1% low and 5% (45 cases); Young's modulus 18% low and 21% (29 cases); index 1% high and 3% (34 cases); dielectric constant κ 3% low and 37% (76 cases); Tauc gap 13% low and 23% (31 cases, and 1 with no value). Over amorphous materials of all sorts, they were 1% high and 2% for 50 bond lengths, and 1% high and 13% for 53 coordination numbers. No formation energy or thermal conductivity was compared.", "properties": {"density": {"bar": "met", "least_change_taken_as_resolved": "12%"}, "Young's modulus": {"bar": "missed, with an error in a change of 21% (23% among films), against a bar of 11% and 64% for predicting no change", "least_change_taken_as_resolved": "26%"}, "refractive index": {"bar": "missed, with an error in a change of 4.1% among films, against a bar of 3.5% and 19% for predicting no change", "least_change_taken_as_resolved": "7%"}, "dielectric constant κ": {"bar": "missed, with an error in a change of 37% (45% among films), against a bar of 15% and 90% for predicting no change", "least_change_taken_as_resolved": "57%"}, "Tauc gap": {"bar": "missed, with an error in a change of 23%, against a bar of 9% and 39% for predicting no change", "least_change_taken_as_resolved": "26%"}, "mean bond length": {"bar": "missed, with an error in a change of 2.7% among films, against a bar of 2% and 22% for predicting no change", "least_change_taken_as_resolved": "4%"}, "mean coordination number": {"bar": "missed, with an error in a change of 13% (15% among films), against a bar of 10% and 69% for predicting no change", "least_change_taken_as_resolved": "17%"}}}, "known_limit": "In the comparison with measurements, five of nine films with much La or Zr had a calculated κ of 1.6 to 1.8 times the measured one, though two of LaLuO₃ had a third too little. So a rise in κ that comes from adding either may not be real.", "atoms_in_the_cell": {"La": 18, "O": 62, "Si": 10, "Ta": 6}, "density_g_per_cm3": 5.698, "youngs_modulus_gpa": 89.045, "mean_coordination": 6.088, "mean_bond_length_angstrom": 2.237, "formation_energy_ev_per_atom": -3.456, "bulk_modulus_gpa": 79.682, "shear_modulus_gpa": 33.89, "failures": [], "structure_from_the_learned_potential": {"cubic_cell_side_angstrom": 11.269, "positions_angstrom": {"La": [[8.012, 8.752, 7.796], [5.445, 10.467, 5.035], [8.914, 4.621, 9.612], [9.496, 1.035, 7.783], [2.439, 7.711, 1.135], [10.174, 1.904, 0.911], [9.303, 10.798, 4.532], [7.142, 7.285, 0.823], [1.271, 2.899, 9.07], [4.673, 5.968, 3.377], [3.64, 2.821, 5.536], [1.409, 10.701, 6.399], [6.766, 1.538, 10.391], [0.025, 7.622, 4.05], [7.681, 2.851, 4.575], [2.067, 3.592, 1.701], [4.328, 8.078, 8.205], [1.553, 10.918, 10.293]], "O": [[6.333, 8.533, 10.029], [8.306, 3.777, 1.753], [7.237, 10.613, 3.081], [0.403, 5.773, 6.055], [8.871, 2.301, 9.745], [10.429, 3.954, 7.885], [7.409, 8.875, 5.43], [9.917, 3.756, 5.145], [0.193, 6.677, 9.582], [1.544, 8.376, 5.796], [9.504, 1.691, 3.445], [5.879, 2.613, 1.529], [5.563, 9.974, 7.474], [2.738, 9.977, 8.107], [9.329, 8.661, 3.52], [10.452, 11.042, 10.961], [4.789, 8.341, 0.772], [0.456, 0.668, 8.329], [8.081, 0.847, 1.005], [4.264, 8.388, 5.681], [0.353, 8.457, 0.225], [4.328, 10.244, 10.03], [6.763, 6.027, 4.902], [6.868, 3.992, 10.799], [3.465, 1.457, 2.135], [2.777, 7.448, 10.064], [8.228, 10.775, 9.465], [0.25, 6.312, 2.06], [11.186, 1.188, 5.55], [10.434, 4.234, 0.054], [6.46, 7.778, 2.954], [9.668, 10.11, 6.82], [8.715, 6.28, 2.584], [8.402, 9.597, 0.726], [2.22, 6.384, 7.922], [9.369, 6.631, 5.206], [2.001, 4.852, 10.177], [9.629, 8.699, 9.845], [2.756, 7.771, 3.542], [6.176, 6.507, 7.49], [3.761, 0.66, 6.491], [7.888, 4.489, 6.662], [5.774, 1.287, 8.417], [0.55, 10.115, 3.735], [1.102, 1.95, 11.167], [3.082, 1.275, 9.205], [3.119, 10.881, 4.249], [0.748, 1.384, 2.684], [4.232, 3.621, 3.286], [1.631, 3.243, 4.281], [3.124, 5.578, 1.752], [2.936, 6.123, 5.485], [2.205, 3.97, 6.997], [9.2, 6.428, 7.907], [2.254, 10.224, 1.303], [10.932, 3.789, 2.55], [9.476, 6.623, 0.054], [6.069, 10.633, 0.604], [5.394, 4.229, 6.028], [7.984, 1.086, 5.809], [6.132, 5.307, 1.667], [5.51, 1.535, 3.998]], "Si": [[6.492, 5.366, 6.398], [5.332, 9.434, 10.99], [6.809, 3.953, 1.147], [4.78, 2.192, 2.704], [1.797, 6.292, 9.518], [10.616, 7.609, 10.62], [9.198, 10.128, 10.599], [1.896, 5.487, 6.602], [2.889, 7.796, 5.144], [7.443, 10.743, 1.516]], "Ta": [[11.126, 2.546, 4.246], [7.911, 7.542, 4.166], [4.297, 0.149, 8.253], [1.904, 11.134, 2.864], [9.815, 5.247, 6.581], [10.04, 5.241, 1.66]]}}, "structure_relaxed_by_dft": {"cubic_cell_side_angstrom": 11.229, "positions_angstrom": {"La": [[8.018, 8.705, 7.745], [5.445, 10.419, 5.024], [8.871, 4.598, 9.557], [9.461, 1.037, 7.754], [2.422, 7.683, 1.134], [10.138, 1.902, 0.894], [9.29, 10.76, 4.506], [7.082, 7.247, 0.802], [1.293, 2.888, 9.053], [4.661, 5.958, 3.393], [3.631, 2.797, 5.502], [1.333, 10.643, 6.409], [6.741, 1.535, 10.34], [0.031, 7.596, 4.039], [7.643, 2.823, 4.536], [2.076, 3.598, 1.681], [4.324, 8.035, 8.179], [1.559, 10.867, 10.275]], "O": [[6.295, 8.492, 9.999], [8.273, 3.77, 1.745], [7.203, 10.571, 3.081], [0.409, 5.745, 6.038], [8.84, 2.283, 9.711], [10.412, 3.925, 7.849], [7.41, 8.864, 5.408], [9.868, 3.781, 5.096], [0.197, 6.648, 9.536], [1.541, 8.331, 5.799], [9.469, 1.685, 3.427], [5.856, 2.582, 1.49], [5.545, 9.943, 7.452], [2.728, 9.943, 8.076], [9.306, 8.64, 3.483], [10.411, 10.998, 10.928], [4.76, 8.322, 0.793], [0.457, 0.687, 8.322], [8.056, 0.842, 0.999], [4.277, 8.334, 5.654], [0.349, 8.434, 0.212], [4.289, 10.214, 10.002], [6.745, 6.018, 4.895], [6.842, 4.002, 10.742], [3.446, 1.421, 2.131], [2.775, 7.445, 10.03], [8.184, 10.732, 9.419], [0.243, 6.306, 2.048], [11.146, 1.227, 5.558], [10.39, 4.213, 0.031], [6.417, 7.756, 2.941], [9.725, 10.07, 6.775], [8.669, 6.258, 2.592], [8.35, 9.547, 0.72], [2.239, 6.346, 7.898], [9.343, 6.634, 5.207], [2.008, 4.842, 10.178], [9.59, 8.666, 9.792], [2.738, 7.762, 3.526], [6.151, 6.486, 7.482], [3.71, 0.677, 6.48], [7.865, 4.467, 6.655], [5.764, 1.287, 8.369], [0.54, 10.086, 3.75], [1.118, 1.928, 11.148], [3.087, 1.286, 9.206], [3.116, 10.84, 4.253], [0.745, 1.39, 2.698], [4.237, 3.604, 3.256], [1.629, 3.283, 4.268], [3.099, 5.574, 1.781], [2.936, 6.086, 5.454], [2.217, 3.935, 6.982], [9.169, 6.414, 7.894], [2.246, 10.175, 1.308], [10.894, 3.781, 2.528], [9.427, 6.598, 0.049], [6.028, 10.617, 0.598], [5.374, 4.208, 5.998], [7.937, 1.065, 5.784], [6.086, 5.279, 1.667], [5.493, 1.512, 3.98]], "Si": [[6.468, 5.344, 6.385], [5.295, 9.407, 10.957], [6.776, 3.939, 1.131], [4.768, 2.167, 2.68], [1.805, 6.272, 9.49], [10.572, 7.577, 10.57], [9.152, 10.088, 10.559], [1.907, 5.452, 6.575], [2.884, 7.77, 5.128], [7.402, 10.706, 1.514]], "Ta": [[11.093, 2.56, 4.22], [7.887, 7.515, 4.133], [4.276, 0.151, 8.221], [1.913, 11.104, 2.866], [9.786, 5.228, 6.55], [9.993, 5.228, 1.64]]}}, "run_times": ["melt and quench on the learned potential PET-MAD-S 1.6 (with VASP's single points, to correct its pressure), 6 runs (96 to 102 atoms): 4,219 to 5,852 s each on 4 vCPUs (Intel Xeon).", "r²SCAN+rVV10 relaxation in VASP, 6 runs (96 to 102 atoms): 392 to 2,679 s each on 16 vCPUs (AMD EPYC, Intel Xeon).", "r²SCAN response to a field in VASP, 4 runs (101 to 102 atoms): 1,836 to 4,658 s each on 16 vCPUs (AMD EPYC, Intel Xeon).", "r²SCAN+rVV10 force constants in VASP, 4 runs (101 to 102 atoms): 759 to 1,342 s each on 16 vCPUs (AMD EPYC).", "r²SCAN+rVV10 elastic constants in VASP, 6 runs (96 to 102 atoms): 1,430 to 4,314 s each on 16 vCPUs (AMD EPYC, Intel Xeon).", "HSE06 levels in VASP, 4 runs (101 to 102 atoms): 281 to 491 s each on 16 vCPUs (AMD EPYC, Intel Xeon).", "r²SCAN optical spectrum in VASP, 4 runs (101 to 102 atoms): 1,002 to 1,292 s each on 16 vCPUs (AMD EPYC, Intel Xeon)."]}